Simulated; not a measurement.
{"formula": "La2CuO4", "space_group": "I4/mmm", "property": "band gap and magnetic moments under pressure", "method": {"name": "r²SCAN, from cells of slightly less and more volume with the shape and atoms relaxed, at 0 K", "program": "dft", "known_error": "In our tests of r²SCAN on nine mostly stiff crystals without moments, the gap's dE/d ln V was on average 1.0 eV from the measured one and its dE/dP 7 meV per GPa, though a soft crystal's error per GPa can be many times that, and those tests say nothing of a magnet's slopes."}, "notes": ["The remaining notes are on the crystal's structure and ground state.", "A measured crystal that otherwise matches it is reported with a distortion to a lower symmetry, which the calculated one lacks.", "r²SCAN can choose the wrong magnetic order, or give one to a crystal that really has none."], "caution": "Some of these results are doubtful; see the notes after them.", "values": {"gap_slope_with_pressure_meV_per_GPa": 1.2, "gap_slope_with_log_volume_eV": -0.19, "least_direct_gap_slope_with_log_volume_eV": -0.3, "log_moment_slope_with_log_volume": 0.42, "hydrostatic_bulk_modulus_GPa": 162}, "measured": ["Measured on La2CuO4 (Cmce): bulk modulus 113 GPa (single crystal, 297 K, from the measured stiffnesses, resonant ultrasound).", "Measured on La2CuO4 (orthorhombic, Cmce): bulk modulus 150 GPa (powder, energy-dispersive synchrotron X-ray diffraction)."], "structure": {"cell": {"a": 3.778, "c": 13.206}, "sites": [["La", "4e", 0, 0, 0.3613], ["Cu", "2a", 0, 0, 0], ["O", "4c", 0, 0.5, 0], ["O", "4e", 0, 0, 0.1849]], "relaxed_in": "r²SCAN", "starting_structure": "a calculated one from the Materials Project"}, "ground_state": {"method": "r²SCAN", "program": "dft", "energy_above_hull_meV_per_atom": 29, "band_gap_eV": 0.87, "magnetic_order": "antiferromagnetic"}, "notes_on_the_results": {"notes": ["With 2% less and more volume (steps of 0.02 in ln V), and the shape and atoms relaxed, in the same magnetic order, the pressure changes by +3.38 and −3.09 GPa, which is a bulk modulus of 162 GPa. Each 1% of volume changes a by 0.34% and c by 0.31%.", "The r²SCAN gap changes by +3 meV when squeezed and by −4 meV when stretched, so dE/d ln V is −0.19 eV and dE/dP is 1.2 meV per GPa.", "The least direct gap changes by +6 meV when squeezed and by −6 meV when stretched, so its dE/d ln V is −0.30 eV and its dE/dP is 1.9 meV per GPa.", "The integral of the spin density's size, which is 0.10 μB per atom, changes by −0.86% when squeezed and by +0.81% when stretched, so d ln m/d ln V is 0.42.", "A slope of under 1 eV in the volume is within the method's error, so even its sign is unsure.", "The remaining notes are on the crystal's structure and ground state.", "The crystal lies 29 meV per atom above another structure of this formula, one from the Materials Project in space group I4/mmm too but with its atoms arranged differently.", "Without a U, the gap in r²SCAN of a compound with moments on an open d shell can be several times too narrow."]}, "run_times": {"this_property": ["r²SCAN relaxation in a fixed cell, 6 runs (14 atoms, 200 k-points, spin-polarised): from 31 s (4 steps) to 70 s (5 steps) on 16 vCPUs (AMD EPYC), summing to 5.0 min.", "r²SCAN single point with band energies, 3 runs (14 atoms, 200 k-points, bands at 50 k-points, spin-polarised): 13 to 24 s each on 16 vCPUs (AMD EPYC), summing to 57 s.", "Together these used 95 vCPU-minutes."]}}